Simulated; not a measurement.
{"formula": "Mn3B4", "space_group": "Immm", "property": "Raman spectrum", "method": {"name": "harmonic modes at Γ, from force constants by displacements in r²SCAN", "program": "The DFT code, with our own scripts for the modes and their symmetries", "known_error": "In our tests on 8 metals, half of 23 measured Raman lines were met within 2.1%, but three were 13 to 15% off."}, "notes": ["Only a few kinds of bond are examined in naming a mode's motion, so it may also stretch others.", "The lines' areas aren't calculated.", "Scattering by magnons is left out.", "The k-points can move a metal's low modes far: in our tests a denser mesh raised one by half in one metal, and made a large imaginary one real in another.", "The remaining notes are on the crystal's structure and ground state.", "r²SCAN can give a metal moments that are too large, or that the real one lacks, and can choose the wrong order."], "caution": "Some of these results are doubtful; see the notes after them.", "values": {"lines_allowed_by_symmetry": 9, "strongest_line_cm-1": null, "strongest_line_percent_of_area": null, "strongest_line_efficiency_1e-9_per_cm_per_sr": null, "total_efficiency_1e-9_per_cm_per_sr": null, "lines": [{"frequency_cm-1": 216, "symmetry": "B2g", "kinetic_energy_and_motion": "Mn 94%"}, {"frequency_cm-1": 228, "symmetry": "B3g", "kinetic_energy_and_motion": "Mn 87%"}, {"frequency_cm-1": 322, "symmetry": "Ag", "kinetic_energy_and_motion": "Mn 100%"}, {"frequency_cm-1": 467, "symmetry": "B2g", "kinetic_energy_and_motion": "B 94%"}, {"frequency_cm-1": 497, "symmetry": "B3g", "kinetic_energy_and_motion": "B 88%"}, {"frequency_cm-1": 523, "symmetry": "B3g", "kinetic_energy_and_motion": "B 99%"}, {"frequency_cm-1": 550, "symmetry": "Ag", "kinetic_energy_and_motion": "B 100%"}, {"frequency_cm-1": 810, "symmetry": "B2g", "kinetic_energy_and_motion": "B 99%; stretches B–B"}, {"frequency_cm-1": 883, "symmetry": "Ag", "kinetic_energy_and_motion": "B 100%; stretches B–B"}], "optical_modes_by_where_symmetry_allows_them": {"Raman": "3Ag + 3B2g + 3B3g", "infrared": "3B1u + 3B2u + 3B3u"}}, "structure": {"cell": {"a": 2.943, "b": 3.004, "c": 12.876}, "sites": [["Mn", "2a", 0, 0, 0], ["Mn", "4j", 0.5, 0, 0.1874], ["B", "4i", 0, 0, 0.4334], ["B", "4j", 0.5, 0, 0.3585]], "relaxed_in": "r²SCAN", "starting_structure": "a calculated one from the Materials Project"}, "ground_state": {"method": "r²SCAN", "program": "dft", "energy_above_hull_meV_per_atom": 20, "magnetic_order": "ferromagnetic"}, "notes_on_the_results": {"notes": ["In r²SCAN the crystal has no gap, so any laser would be in resonance.", "A separate calculation of its harmonic spectrum, by frozen waves, found no imaginary mode at its own wavevectors."]}, "run_times": {"this_property": ["r²SCAN finite-difference Γ-point phonons with their ground state (7 atoms, 1,600 k-points, spin-polarised): 4.9 min on 16 vCPUs (AMD EPYC)."]}}